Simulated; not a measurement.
{"formula": "BaRh2Si2", "space_group": "P2_1/c", "property": "plasma frequency and Fermi velocity", "method": {"name": "r²SCAN", "program": "The DFT code and BoltzTraP2 26.3.1", "known_error": "In our tests on 28 metals, its plasma frequencies missed the measured ones by 13% in the median and were mostly too high, most of all in the magnets Fe and FeSn, at 1.7 and 2.6 times the measured."}, "notes": ["BoltzTraP2 interpolated the bands from 392 irreducible k-points. The sums over the Fermi surface are at 300 K, without spin–orbit coupling. The plasma frequency is Drude's, unscreened. All electrons are taken to have one mean free path λ, which isn't calculated. Correlations that make electrons heavier are left out."], "caution": "The crystal's structure or ground state is in some doubt; see the notes after the results.", "values": {"plasma_frequency_eV": 2.3, "rms_fermi_velocity_1e5_m_per_s": 3.58, "resistivity_times_mean_free_path_1e-16_ohm_m2": 35.2, "lowest_plasma_frequency_eV": 1.48, "highest_plasma_frequency_eV": 3.3, "resistivity_times_mean_free_path_along_best_axis_1e-16_ohm_m2": 18.2, "resistivity_times_mean_free_path_along_worst_axis_1e-16_ohm_m2": 72.8}, "structure": {"cell": {"a": 7.927, "b": 6.72, "c": 7.679, "beta": 91.36}, "sites": [["Ba", "4e", 0.2358, 0.1152, 0.4953], ["Rh", "4e", 0.1391, 0.668, 0.6717], ["Rh", "4e", 0.3785, 0.6032, 0.386], ["Si", "4e", 0.0749, 0.5781, 0.3731], ["Si", "4e", 0.4358, 0.6507, 0.6847]], "relaxed_in": "r²SCAN", "starting_structure": "a calculated one from the Materials Project"}, "ground_state": {"method": "r²SCAN", "program": "dft", "energy_above_hull_meV_per_atom": 0, "magnetic_order": "none"}, "notes_on_the_results": {"notes": ["The plasma frequency is 3.30 eV along b, 1.68 at 32° from a and 1.48 at 32° from the normal to the ab plane, with a root mean square of 2.30.", "The resistivity times λ is 18.2 × 10⁻¹⁶ Ω m² along b, 60.5 at 43° from a and 72.8 at 43° from the normal to the ab plane, with a harmonic mean of 35.2.", "The remaining notes are on the crystal's structure and ground state.", "Learned potentials relaxed some other structures of this formula and put them higher, and DFT didn't calculate them, so one may still be lower."]}, "run_times": {"this_property": ["r²SCAN single point with band energies, 5 runs (20 atoms, 120 k-points): from 14 s (bands at 56 k-points) to 41 s (bands at 320 k-points) on 16 vCPUs, summing to 2.4 min.", "BoltzTraP2, band interpolation and Boltzmann transport, 3 runs (20 atoms, 5 bands): from 2 s (56 irreducible k-points) to 3 s (392 irreducible k-points) on 4 vCPUs (AMD EPYC), summing to 7 s.", "Together these used 39 vCPU-minutes."]}}